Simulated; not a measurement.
{"series": "A free film of polar orthorhombic (Pca2₁) ZrO2 with (011) faces, 8 layers of cations thick, at its crystal's own lattice, with both faces ended alike", "what_changes": "the ending", "about": "These values are gathered from the members' own records, and the series may have further members that aren't given here. A pair of members is compared in the methods that have both. The methods disagree on it if two put it in opposite orders, each by more than any stated margin, and it's otherwise too close to tell if one is within that margin. Signs are counted likewise. A percentage is null where the mean size is within the margin. Agreement between methods doesn't show that they're right.", "quantities": [{"quantity": "the film's gap, in eV", "methods_and_checks": [{"for": ["bare"], "about": "Single points, in VASP unless another code is named, on r²SCAN+rVV10 structures that the learned potential PET-MAD searched, at 0 K with static nuclei. One-shot HSE06 is HSE06's energy and levels on r²SCAN+rVV10's orbitals, without self-consistency. The crystals' ionisation energies in HSE06, one-shot or self-consistent, against 9 from photoemission on oxides and GaN: 7% off on average (our mark is 10%), and 3 are too large in size; the changes between them are 71% off (mark 50%), and 24 of 27 go the right way. This missed our marks. A search with twice the effort, from another seed, found a lower form, by over 0.02 J/m², in 0 of 40 bare films that keep their phase. The largest gain was 0.00 J/m², or 0% of their mean surface energy. The records give the forms so found, but a film with no such start may have missed as much. One-shot gaps are wider than self-consistent ones by 10% in TiO2, 32% in CeO2, and within 5% of them in our other compounds that had both."}, {"for": ["1 × (H2O taken up) on each face", "2 × (H2O taken up) on each face", "3 × (H2O taken up) on each face", "4 × (H2O taken up) on each face", "5 × (H2O taken up) on each face", "1 × (HF taken up) on each face", "3 × (HF taken up) on each face", "1 × (HCl taken up) on each face", "3 × (HCl taken up) on each face", "1 × (NH3 taken up) on each face", "3 × (NH3 taken up) on each face", "1 × (O replaced by NH) on each face", "3 × (O replaced by NH) on each face"], "about": "Single points, in VASP unless another code is named, on r²SCAN+rVV10 structures that the learned potential PET-MAD searched, at 0 K with static nuclei. One-shot HSE06 is HSE06's energy and levels on r²SCAN+rVV10's orbitals, without self-consistency. The crystals' ionisation energies in HSE06, one-shot or self-consistent, against 9 from photoemission on oxides and GaN: 7% off on average (our mark is 10%), and 3 are too large in size; the changes between them are 71% off (mark 50%), and 24 of 27 go the right way. This missed our marks. A search with twice the effort, from another seed, found a lower form, by over 0.02 J/m², in 3 of 34 films with an ending or moved ions that keep their phase. The largest gain was 0.09 J/m², or 8% of their mean surface energy. The records give the forms so found, but a film with no such start may have missed as much. With hydrogen on the faces, the levels depend on which of several nearly tied arrangements is lowest. In 33 of our first 94 watered films with several forms, those within 0.1 eV of each other differed by over 0.5 eV in the vacuum's step, and by up to 1.9 eV, or 30% of an ionisation energy. One-shot gaps are wider than self-consistent ones by 10% in TiO2, 32% in CeO2, and within 5% of them in our other compounds that had both."}, {"for": ["1 × (O replaced by 2 F) on each face", "2 × (O replaced by 2 F) on each face", "3 × (O replaced by 2 F) on each face", "1 × (O replaced by 2 Cl) on each face", "1 × (3 O replaced by 2 N) on each face", "1 × (O added as a peroxide) on each face", "3 × (O added as a peroxide) on each face"], "about": "Single points, in VASP unless another code is named, on r²SCAN+rVV10 structures that the learned potential PET-MAD searched, at 0 K with static nuclei. One-shot HSE06 is HSE06's energy and levels on r²SCAN+rVV10's orbitals, without self-consistency. The crystals' ionisation energies in HSE06, one-shot or self-consistent, against 9 from photoemission on oxides and GaN: 7% off on average (our mark is 10%), and 3 are too large in size; the changes between them are 71% off (mark 50%), and 24 of 27 go the right way. This missed our marks. A search with twice the effort, from another seed, found a lower form, by over 0.02 J/m², in 3 of 34 films with an ending or moved ions that keep their phase. The largest gain was 0.09 J/m², or 8% of their mean surface energy. The records give the forms so found, but a film with no such start may have missed as much. One-shot gaps are wider than self-consistent ones by 10% in TiO2, 32% in CeO2, and within 5% of them in our other compounds that had both."}], "members": [{"member": "bare", "note": "A film that we count as having left this phase is 0.37 J/m² lower in r²SCAN+rVV10. Its faces have over 11 μC/cm² of uncancelled charge. Any faces with which it leaves its phase are passed over, so its faces needn't be those that it has at other thicknesses.", "r²SCAN+rVV10": 2.87, "one-shot HSE06": 3.99, "HSE06": 3.73}, {"member": "1 × (H2O taken up) on each face", "note": "A film that we count as having left this phase is 0.13 J/m² lower in r²SCAN+rVV10. Its faces have over 11 μC/cm² of uncancelled charge. Any faces with which it leaves its phase are passed over, so its faces needn't be those that it has at other thicknesses. The bare film that its change counts from is only metastable, 0.37 J/m² over one that has left the phase, in r²SCAN+rVV10.", "r²SCAN+rVV10": 3.22, "one-shot HSE06": 4.46}, {"member": "2 × (H2O taken up) on each face", "note": "A film that we count as having left this phase is 0.09 J/m² lower in r²SCAN+rVV10. Its faces have over 11 μC/cm² of uncancelled charge. The bare film that its change counts from is only metastable, 0.37 J/m² over one that has left the phase, in r²SCAN+rVV10.", "r²SCAN+rVV10": 3.28, "one-shot HSE06": 4.43}, {"member": "3 × (H2O taken up) on each face", "note": "Its faces have over 11 μC/cm² of uncancelled charge. The bare film that its change counts from is only metastable, 0.37 J/m² over one that has left the phase, in r²SCAN+rVV10.", "r²SCAN+rVV10": 3.0, "one-shot HSE06": 4.25}, {"member": "4 × (H2O taken up) on each face", "note": "Its faces have over 11 μC/cm² of uncancelled charge. The bare film that its change counts from is only metastable, 0.37 J/m² over one that has left the phase, in r²SCAN+rVV10. Some of its molecules are on no cation, and its levels depend on how those are turned, so they aren't compared."}, {"member": "5 × (H2O taken up) on each face", "note": "Its faces have over 11 μC/cm² of uncancelled charge. The bare film that its change counts from is only metastable, 0.37 J/m² over one that has left the phase, in r²SCAN+rVV10. Some of its molecules are on no cation, and its levels depend on how those are turned, so they aren't compared."}, {"member": "1 × (HF taken up) on each face", "note": "A film that we count as having left this phase is 0.13 J/m² lower in r²SCAN+rVV10. Its faces have over 11 μC/cm² of uncancelled charge. Any faces with which it leaves its phase are passed over, so its faces needn't be those that it has at other thicknesses. The bare film that its change counts from is only metastable, 0.37 J/m² over one that has left the phase, in r²SCAN+rVV10.", "r²SCAN+rVV10": 3.39, "one-shot HSE06": 4.6}, {"member": "3 × (HF taken up) on each face", "note": "Its faces have over 11 μC/cm² of uncancelled charge. The bare film that its change counts from is only metastable, 0.37 J/m² over one that has left the phase, in r²SCAN+rVV10.", "r²SCAN+rVV10": 3.32, "one-shot HSE06": 4.57}, {"member": "1 × (HCl taken up) on each face", "note": "A film that we count as having left this phase is 0.14 J/m² lower in r²SCAN+rVV10. Its faces have over 11 μC/cm² of uncancelled charge. Any faces with which it leaves its phase are passed over, so its faces needn't be those that it has at other thicknesses. The bare film that its change counts from is only metastable, 0.37 J/m² over one that has left the phase, in r²SCAN+rVV10.", "r²SCAN+rVV10": 2.83, "one-shot HSE06": 3.97}, {"member": "3 × (HCl taken up) on each face", "note": "A film that we count as having left this phase is 0.09 J/m² lower in r²SCAN+rVV10. Its faces have over 11 μC/cm² of uncancelled charge. The bare film that its change counts from is only metastable, 0.37 J/m² over one that has left the phase, in r²SCAN+rVV10. Some of its molecules are on no cation, and its levels depend on how those are turned, so they aren't compared."}, {"member": "1 × (NH3 taken up) on each face", "note": "A film that we count as having left this phase is 0.32 J/m² lower in r²SCAN+rVV10. Its faces have over 11 μC/cm² of uncancelled charge. Any faces with which it leaves its phase are passed over, so its faces needn't be those that it has at other thicknesses. The bare film that its change counts from is only metastable, 0.37 J/m² over one that has left the phase, in r²SCAN+rVV10.", "r²SCAN+rVV10": 1.99, "one-shot HSE06": 3.08}, {"member": "3 × (NH3 taken up) on each face", "note": "A film that we count as having left this phase is 0.08 J/m² lower in r²SCAN+rVV10. Its faces have over 11 μC/cm² of uncancelled charge. The bare film that its change counts from is only metastable, 0.37 J/m² over one that has left the phase, in r²SCAN+rVV10. Some of its molecules are on no cation, and its levels depend on how those are turned, so they aren't compared."}, {"member": "1 × (O replaced by 2 F) on each face", "note": "A film that we count as having left this phase is 0.09 J/m² lower in r²SCAN+rVV10. Its faces have over 11 μC/cm² of uncancelled charge. The bare film that its change counts from is only metastable, 0.37 J/m² over one that has left the phase, in r²SCAN+rVV10.", "r²SCAN+rVV10": 3.47, "one-shot HSE06": 4.7}, {"member": "2 × (O replaced by 2 F) on each face", "note": "A film that we count as having left this phase is 0.04 J/m² lower in r²SCAN+rVV10. Its faces have over 11 μC/cm² of uncancelled charge. The bare film that its change counts from is only metastable, 0.37 J/m² over one that has left the phase, in r²SCAN+rVV10.", "r²SCAN+rVV10": 3.45, "one-shot HSE06": 4.7}, {"member": "3 × (O replaced by 2 F) on each face", "note": "A film that we count as having left this phase is 0.11 J/m² lower in r²SCAN+rVV10. Its faces have over 11 μC/cm² of uncancelled charge. Any faces with which it leaves its phase are passed over, so its faces needn't be those that it has at other thicknesses. It may be partway to the tetragonal (P4₂/nmc) phase, whose crystal, turned and evenly strained, fits its middle better than its own does: the atoms are a root-mean-square 0.32 Å off, against 0.35. It lies on another cut of the crystal than the one that breaks the fewest bonds, on which it ended higher or left its phase. Its cut leaves part of a rumpled layer on each face, so each of its layers here joins parts of two. Like films may lie on either cut, and a difference between them can be mainly due to that. The bare film that its change counts from lies on another cut of the crystal, so that change includes rearranging the film from one cut to the other. The bare film that its change counts from is only metastable, 0.37 J/m² over one that has left the phase, in r²SCAN+rVV10.", "r²SCAN+rVV10": 4.37, "one-shot HSE06": 5.63}, {"member": "1 × (O replaced by 2 Cl) on each face", "note": "It has left its phase, as it was cut. The bare film that its change counts from is only metastable, 0.37 J/m² over one that has left the phase, in r²SCAN+rVV10.", "r²SCAN+rVV10": 3.99, "one-shot HSE06": 5.14}, {"member": "1 × (O replaced by NH) on each face", "note": "A film that we count as having left this phase is 0.33 J/m² lower in r²SCAN+rVV10. Its faces have over 11 μC/cm² of uncancelled charge. Any faces with which it leaves its phase are passed over, so its faces needn't be those that it has at other thicknesses. The bare film that its change counts from is only metastable, 0.37 J/m² over one that has left the phase, in r²SCAN+rVV10.", "r²SCAN+rVV10": 3.12, "one-shot HSE06": 4.23, "HSE06": 4.07}, {"member": "3 × (O replaced by NH) on each face", "note": "Its faces have over 11 μC/cm² of uncancelled charge. It may be partway to the tetragonal (P4₂/nmc) phase, whose crystal, turned and evenly strained, fits its middle better than its own does: the atoms are a root-mean-square 0.27 Å off, against 0.33. The bare film that its change counts from is only metastable, 0.37 J/m² over one that has left the phase, in r²SCAN+rVV10.", "r²SCAN+rVV10": 3.1, "one-shot HSE06": 4.06, "HSE06": 3.8}, {"member": "1 × (3 O replaced by 2 N) on each face", "note": "Its faces have over 11 μC/cm² of uncancelled charge. The bare film that its change counts from is only metastable, 0.37 J/m² over one that has left the phase, in r²SCAN+rVV10.", "r²SCAN+rVV10": 2.52, "one-shot HSE06": 3.46, "HSE06": 3.34}, {"member": "1 × (O added as a peroxide) on each face", "note": "It has left its phase, as it was cut. The bare film that its change counts from is only metastable, 0.37 J/m² over one that has left the phase, in r²SCAN+rVV10.", "r²SCAN+rVV10": 3.97, "one-shot HSE06": 5.35, "HSE06": 5.25}, {"member": "3 × (O added as a peroxide) on each face", "note": "Its faces have over 11 μC/cm² of uncancelled charge. The bare film that its change counts from is only metastable, 0.37 J/m² over one that has left the phase, in r²SCAN+rVV10.", "r²SCAN+rVV10": 2.81, "one-shot HSE06": 4.21}], "agreement": {"margin": 0.05, "all methods": {"on_each_member's_sign": {"agree": 17, "disagree": 0}, "on_each_pair's_order": {"agree": 122, "disagree": 3, "too_close_to_tell": 11}}, "one-shot HSE06 against r²SCAN+rVV10": {"on_each_member's_sign": {"agree": 17, "disagree": 0}, "on_each_pair's_order": {"agree": 122, "disagree": 3, "too_close_to_tell": 11}, "mean_difference": 1.18, "mean_absolute_difference_as_percent_of_the_mean_size": 36.8, "mean_absolute_difference_in_changes_between_members_as_percent_of_their_mean_size": 21.7}, "HSE06 against r²SCAN+rVV10": {"on_each_member's_sign": {"agree": 5, "disagree": 0}, "on_each_pair's_order": {"agree": 9, "disagree": 0, "too_close_to_tell": 1}, "mean_difference": 0.922, "mean_absolute_difference_as_percent_of_the_mean_size": 29.6, "mean_absolute_difference_in_changes_between_members_as_percent_of_their_mean_size": 41.0}}}, {"quantity": "the vacuum's level beside the polarisation's negative face, over that beside its positive one, in eV", "methods_and_checks": [{"for": ["bare"], "about": "Single points, in VASP unless another code is named, on r²SCAN+rVV10 structures that the learned potential PET-MAD searched, at 0 K with static nuclei. One-shot HSE06 is HSE06's energy and levels on r²SCAN+rVV10's orbitals, without self-consistency. It hasn't been checked against measurements. A search with twice the effort, from another seed, found a lower form, by over 0.02 J/m², in 0 of 40 bare films that keep their phase. The largest gain was 0.00 J/m², or 0% of their mean surface energy. The records give the forms so found, but a film with no such start may have missed as much."}, {"for": ["1 × (H2O taken up) on each face", "2 × (H2O taken up) on each face", "3 × (H2O taken up) on each face", "1 × (HF taken up) on each face", "3 × (HF taken up) on each face", "1 × (HCl taken up) on each face", "1 × (NH3 taken up) on each face", "1 × (O replaced by NH) on each face", "3 × (O replaced by NH) on each face"], "about": "Single points, in VASP unless another code is named, on r²SCAN+rVV10 structures that the learned potential PET-MAD searched, at 0 K with static nuclei. One-shot HSE06 is HSE06's energy and levels on r²SCAN+rVV10's orbitals, without self-consistency. It hasn't been checked against measurements. A search with twice the effort, from another seed, found a lower form, by over 0.02 J/m², in 3 of 34 films with an ending or moved ions that keep their phase. The largest gain was 0.09 J/m², or 8% of their mean surface energy. The records give the forms so found, but a film with no such start may have missed as much. With hydrogen on the faces, the levels depend on which of several nearly tied arrangements is lowest. In 33 of our first 94 watered films with several forms, those within 0.1 eV of each other differed by over 0.5 eV in the vacuum's step, and by up to 1.9 eV, or 30% of an ionisation energy."}, {"for": ["1 × (O replaced by 2 F) on each face", "2 × (O replaced by 2 F) on each face", "3 × (O replaced by 2 F) on each face", "1 × (O replaced by 2 Cl) on each face", "1 × (3 O replaced by 2 N) on each face", "1 × (O added as a peroxide) on each face", "3 × (O added as a peroxide) on each face"], "about": "Single points, in VASP unless another code is named, on r²SCAN+rVV10 structures that the learned potential PET-MAD searched, at 0 K with static nuclei. One-shot HSE06 is HSE06's energy and levels on r²SCAN+rVV10's orbitals, without self-consistency. It hasn't been checked against measurements. A search with twice the effort, from another seed, found a lower form, by over 0.02 J/m², in 3 of 34 films with an ending or moved ions that keep their phase. The largest gain was 0.09 J/m², or 8% of their mean surface energy. The records give the forms so found, but a film with no such start may have missed as much."}], "members": [{"member": "bare", "note": "A film that we count as having left this phase is 0.37 J/m² lower in r²SCAN+rVV10. Its faces have over 11 μC/cm² of uncancelled charge. Any faces with which it leaves its phase are passed over, so its faces needn't be those that it has at other thicknesses.", "r²SCAN+rVV10": 1.7, "r²SCAN": 1.73, "PBEsol": 1.56, "LDA": 1.57}, {"member": "1 × (H2O taken up) on each face", "note": "A film that we count as having left this phase is 0.13 J/m² lower in r²SCAN+rVV10. Its faces have over 11 μC/cm² of uncancelled charge. Any faces with which it leaves its phase are passed over, so its faces needn't be those that it has at other thicknesses. The bare film that its change counts from is only metastable, 0.37 J/m² over one that has left the phase, in r²SCAN+rVV10.", "r²SCAN+rVV10": 1.92, "r²SCAN": 1.92, "PBEsol": 1.75, "LDA": 1.77}, {"member": "2 × (H2O taken up) on each face", "note": "A film that we count as having left this phase is 0.09 J/m² lower in r²SCAN+rVV10. Its faces have over 11 μC/cm² of uncancelled charge. The bare film that its change counts from is only metastable, 0.37 J/m² over one that has left the phase, in r²SCAN+rVV10.", "r²SCAN+rVV10": 2.05, "r²SCAN": 2.05, "PBEsol": 1.88, "LDA": 1.92}, {"member": "3 × (H2O taken up) on each face", "note": "Its faces have over 11 μC/cm² of uncancelled charge. The bare film that its change counts from is only metastable, 0.37 J/m² over one that has left the phase, in r²SCAN+rVV10.", "r²SCAN+rVV10": 2.05, "r²SCAN": 2.05, "PBEsol": 1.85, "LDA": 1.89}, {"member": "1 × (HF taken up) on each face", "note": "A film that we count as having left this phase is 0.13 J/m² lower in r²SCAN+rVV10. Its faces have over 11 μC/cm² of uncancelled charge. Any faces with which it leaves its phase are passed over, so its faces needn't be those that it has at other thicknesses. The bare film that its change counts from is only metastable, 0.37 J/m² over one that has left the phase, in r²SCAN+rVV10.", "r²SCAN+rVV10": 1.79, "r²SCAN": 1.8, "PBEsol": 1.64, "LDA": 1.67}, {"member": "3 × (HF taken up) on each face", "note": "Its faces have over 11 μC/cm² of uncancelled charge. The bare film that its change counts from is only metastable, 0.37 J/m² over one that has left the phase, in r²SCAN+rVV10.", "r²SCAN+rVV10": 1.36, "r²SCAN": 1.36, "PBEsol": 1.17, "LDA": 1.17}, {"member": "1 × (HCl taken up) on each face", "note": "A film that we count as having left this phase is 0.14 J/m² lower in r²SCAN+rVV10. Its faces have over 11 μC/cm² of uncancelled charge. Any faces with which it leaves its phase are passed over, so its faces needn't be those that it has at other thicknesses. The bare film that its change counts from is only metastable, 0.37 J/m² over one that has left the phase, in r²SCAN+rVV10.", "r²SCAN+rVV10": 1.82, "r²SCAN": 1.82, "PBEsol": 1.65, "LDA": 1.68}, {"member": "1 × (NH3 taken up) on each face", "note": "A film that we count as having left this phase is 0.32 J/m² lower in r²SCAN+rVV10. Its faces have over 11 μC/cm² of uncancelled charge. Any faces with which it leaves its phase are passed over, so its faces needn't be those that it has at other thicknesses. The bare film that its change counts from is only metastable, 0.37 J/m² over one that has left the phase, in r²SCAN+rVV10.", "r²SCAN+rVV10": 1.94, "r²SCAN": 1.94, "PBEsol": 1.78, "LDA": 1.81}, {"member": "1 × (O replaced by 2 F) on each face", "note": "A film that we count as having left this phase is 0.09 J/m² lower in r²SCAN+rVV10. Its faces have over 11 μC/cm² of uncancelled charge. The bare film that its change counts from is only metastable, 0.37 J/m² over one that has left the phase, in r²SCAN+rVV10.", "r²SCAN+rVV10": 1.4, "r²SCAN": 1.4, "PBEsol": 1.26, "LDA": 1.27}, {"member": "2 × (O replaced by 2 F) on each face", "note": "A film that we count as having left this phase is 0.04 J/m² lower in r²SCAN+rVV10. Its faces have over 11 μC/cm² of uncancelled charge. The bare film that its change counts from is only metastable, 0.37 J/m² over one that has left the phase, in r²SCAN+rVV10.", "r²SCAN+rVV10": 1.45, "r²SCAN": 1.45, "PBEsol": 1.3, "LDA": 1.32}, {"member": "3 × (O replaced by 2 F) on each face", "note": "A film that we count as having left this phase is 0.11 J/m² lower in r²SCAN+rVV10. Its faces have over 11 μC/cm² of uncancelled charge. Any faces with which it leaves its phase are passed over, so its faces needn't be those that it has at other thicknesses. It may be partway to the tetragonal (P4₂/nmc) phase, whose crystal, turned and evenly strained, fits its middle better than its own does: the atoms are a root-mean-square 0.32 Å off, against 0.35. It lies on another cut of the crystal than the one that breaks the fewest bonds, on which it ended higher or left its phase. Its cut leaves part of a rumpled layer on each face, so each of its layers here joins parts of two. Like films may lie on either cut, and a difference between them can be mainly due to that. The bare film that its change counts from lies on another cut of the crystal, so that change includes rearranging the film from one cut to the other. The bare film that its change counts from is only metastable, 0.37 J/m² over one that has left the phase, in r²SCAN+rVV10.", "r²SCAN+rVV10": -0.39, "r²SCAN": -0.39, "PBEsol": -0.36, "LDA": -0.36}, {"member": "1 × (O replaced by 2 Cl) on each face", "note": "It has left its phase, as it was cut. The bare film that its change counts from is only metastable, 0.37 J/m² over one that has left the phase, in r²SCAN+rVV10.", "r²SCAN+rVV10": 0.0, "r²SCAN": 0.0, "PBEsol": 0.0, "LDA": 0.0}, {"member": "1 × (O replaced by NH) on each face", "note": "A film that we count as having left this phase is 0.33 J/m² lower in r²SCAN+rVV10. Its faces have over 11 μC/cm² of uncancelled charge. Any faces with which it leaves its phase are passed over, so its faces needn't be those that it has at other thicknesses. The bare film that its change counts from is only metastable, 0.37 J/m² over one that has left the phase, in r²SCAN+rVV10.", "r²SCAN+rVV10": 1.07, "r²SCAN": 1.07, "PBEsol": 0.98, "LDA": 1.0}, {"member": "3 × (O replaced by NH) on each face", "note": "Its faces have over 11 μC/cm² of uncancelled charge. It may be partway to the tetragonal (P4₂/nmc) phase, whose crystal, turned and evenly strained, fits its middle better than its own does: the atoms are a root-mean-square 0.27 Å off, against 0.33. The bare film that its change counts from is only metastable, 0.37 J/m² over one that has left the phase, in r²SCAN+rVV10.", "r²SCAN+rVV10": 0.45, "r²SCAN": 0.46, "PBEsol": 0.39, "LDA": 0.4}, {"member": "1 × (3 O replaced by 2 N) on each face", "note": "Its faces have over 11 μC/cm² of uncancelled charge. The bare film that its change counts from is only metastable, 0.37 J/m² over one that has left the phase, in r²SCAN+rVV10.", "r²SCAN+rVV10": 0.56, "r²SCAN": 0.56, "PBEsol": 0.49, "LDA": 0.5}, {"member": "1 × (O added as a peroxide) on each face", "note": "It has left its phase, as it was cut. The bare film that its change counts from is only metastable, 0.37 J/m² over one that has left the phase, in r²SCAN+rVV10.", "r²SCAN+rVV10": 0.01, "r²SCAN": 0.01, "PBEsol": 0.01, "LDA": 0.01}, {"member": "3 × (O added as a peroxide) on each face", "note": "Its faces have over 11 μC/cm² of uncancelled charge. The bare film that its change counts from is only metastable, 0.37 J/m² over one that has left the phase, in r²SCAN+rVV10.", "r²SCAN+rVV10": 1.04, "r²SCAN": 1.04, "PBEsol": 0.95, "LDA": 0.96}], "agreement": {"margin": 0.05, "all methods": {"on_each_member's_sign": {"agree": 15, "disagree": 0, "too_close_to_tell": 2}, "on_each_pair's_order": {"agree": 129, "disagree": 0, "too_close_to_tell": 7}}, "r²SCAN against r²SCAN+rVV10": {"on_each_member's_sign": {"agree": 15, "disagree": 0, "too_close_to_tell": 2}, "on_each_pair's_order": {"agree": 129, "disagree": 0, "too_close_to_tell": 7}, "mean_difference": 0.00294, "mean_absolute_difference_as_percent_of_the_mean_size": 0.2, "mean_absolute_difference_in_changes_between_members_as_percent_of_their_mean_size": 0.6}, "PBEsol against r²SCAN+rVV10": {"on_each_member's_sign": {"agree": 15, "disagree": 0, "too_close_to_tell": 2}, "on_each_pair's_order": {"agree": 129, "disagree": 0, "too_close_to_tell": 7}, "mean_difference": -0.113, "mean_absolute_difference_as_percent_of_the_mean_size": 9.4, "mean_absolute_difference_in_changes_between_members_as_percent_of_their_mean_size": 8.9}, "LDA against r²SCAN+rVV10": {"on_each_member's_sign": {"agree": 15, "disagree": 0, "too_close_to_tell": 2}, "on_each_pair's_order": {"agree": 129, "disagree": 0, "too_close_to_tell": 7}, "mean_difference": -0.0965, "mean_absolute_difference_as_percent_of_the_mean_size": 8.1, "mean_absolute_difference_in_changes_between_members_as_percent_of_their_mean_size": 7.8}}}, {"quantity": "the polar shift in the film's middle, as a percentage of the crystal's", "methods_and_checks": [{"for": ["bare"], "about": "Single points, in VASP unless another code is named, on r²SCAN+rVV10 structures that the learned potential PET-MAD searched, at 0 K with static nuclei. One-shot HSE06 is HSE06's energy and levels on r²SCAN+rVV10's orbitals, without self-consistency. It hasn't been checked against measurements. A search with twice the effort, from another seed, found a lower form, by over 0.02 J/m², in 0 of 40 bare films that keep their phase. The largest gain was 0.00 J/m², or 0% of their mean surface energy. The records give the forms so found, but a film with no such start may have missed as much."}, {"for": ["1 × (H2O taken up) on each face", "2 × (H2O taken up) on each face", "3 × (H2O taken up) on each face", "4 × (H2O taken up) on each face", "5 × (H2O taken up) on each face", "1 × (HF taken up) on each face", "3 × (HF taken up) on each face", "1 × (HCl taken up) on each face", "3 × (HCl taken up) on each face", "1 × (NH3 taken up) on each face", "3 × (NH3 taken up) on each face", "1 × (O replaced by NH) on each face", "3 × (O replaced by NH) on each face"], "about": "Single points, in VASP unless another code is named, on r²SCAN+rVV10 structures that the learned potential PET-MAD searched, at 0 K with static nuclei. One-shot HSE06 is HSE06's energy and levels on r²SCAN+rVV10's orbitals, without self-consistency. It hasn't been checked against measurements. A search with twice the effort, from another seed, found a lower form, by over 0.02 J/m², in 3 of 34 films with an ending or moved ions that keep their phase. The largest gain was 0.09 J/m², or 8% of their mean surface energy. The records give the forms so found, but a film with no such start may have missed as much. With hydrogen on the faces, the levels depend on which of several nearly tied arrangements is lowest. In 33 of our first 94 watered films with several forms, those within 0.1 eV of each other differed by over 0.5 eV in the vacuum's step, and by up to 1.9 eV, or 30% of an ionisation energy."}, {"for": ["1 × (O replaced by 2 F) on each face", "2 × (O replaced by 2 F) on each face", "3 × (O replaced by 2 F) on each face", "1 × (O replaced by 2 Cl) on each face", "1 × (3 O replaced by 2 N) on each face", "1 × (O added as a peroxide) on each face", "3 × (O added as a peroxide) on each face"], "about": "Single points, in VASP unless another code is named, on r²SCAN+rVV10 structures that the learned potential PET-MAD searched, at 0 K with static nuclei. One-shot HSE06 is HSE06's energy and levels on r²SCAN+rVV10's orbitals, without self-consistency. It hasn't been checked against measurements. A search with twice the effort, from another seed, found a lower form, by over 0.02 J/m², in 3 of 34 films with an ending or moved ions that keep their phase. The largest gain was 0.09 J/m², or 8% of their mean surface energy. The records give the forms so found, but a film with no such start may have missed as much."}], "members": [{"member": "bare", "note": "A film that we count as having left this phase is 0.37 J/m² lower in r²SCAN+rVV10. Its faces have over 11 μC/cm² of uncancelled charge. Any faces with which it leaves its phase are passed over, so its faces needn't be those that it has at other thicknesses.", "r²SCAN+rVV10": 37.0}, {"member": "1 × (H2O taken up) on each face", "note": "A film that we count as having left this phase is 0.13 J/m² lower in r²SCAN+rVV10. Its faces have over 11 μC/cm² of uncancelled charge. Any faces with which it leaves its phase are passed over, so its faces needn't be those that it has at other thicknesses. The bare film that its change counts from is only metastable, 0.37 J/m² over one that has left the phase, in r²SCAN+rVV10.", "r²SCAN+rVV10": 61.0}, {"member": "2 × (H2O taken up) on each face", "note": "A film that we count as having left this phase is 0.09 J/m² lower in r²SCAN+rVV10. Its faces have over 11 μC/cm² of uncancelled charge. The bare film that its change counts from is only metastable, 0.37 J/m² over one that has left the phase, in r²SCAN+rVV10.", "r²SCAN+rVV10": 61.0}, {"member": "3 × (H2O taken up) on each face", "note": "Its faces have over 11 μC/cm² of uncancelled charge. The bare film that its change counts from is only metastable, 0.37 J/m² over one that has left the phase, in r²SCAN+rVV10.", "r²SCAN+rVV10": 63.0}, {"member": "4 × (H2O taken up) on each face", "note": "Its faces have over 11 μC/cm² of uncancelled charge. The bare film that its change counts from is only metastable, 0.37 J/m² over one that has left the phase, in r²SCAN+rVV10. Some of its molecules are on no cation, and its levels depend on how those are turned, so they aren't compared.", "r²SCAN+rVV10": 63.0}, {"member": "5 × (H2O taken up) on each face", "note": "Its faces have over 11 μC/cm² of uncancelled charge. The bare film that its change counts from is only metastable, 0.37 J/m² over one that has left the phase, in r²SCAN+rVV10. Some of its molecules are on no cation, and its levels depend on how those are turned, so they aren't compared.", "r²SCAN+rVV10": 62.0}, {"member": "1 × (HF taken up) on each face", "note": "A film that we count as having left this phase is 0.13 J/m² lower in r²SCAN+rVV10. Its faces have over 11 μC/cm² of uncancelled charge. Any faces with which it leaves its phase are passed over, so its faces needn't be those that it has at other thicknesses. The bare film that its change counts from is only metastable, 0.37 J/m² over one that has left the phase, in r²SCAN+rVV10.", "r²SCAN+rVV10": 60.0}, {"member": "3 × (HF taken up) on each face", "note": "Its faces have over 11 μC/cm² of uncancelled charge. The bare film that its change counts from is only metastable, 0.37 J/m² over one that has left the phase, in r²SCAN+rVV10.", "r²SCAN+rVV10": 64.0}, {"member": "1 × (HCl taken up) on each face", "note": "A film that we count as having left this phase is 0.14 J/m² lower in r²SCAN+rVV10. Its faces have over 11 μC/cm² of uncancelled charge. Any faces with which it leaves its phase are passed over, so its faces needn't be those that it has at other thicknesses. The bare film that its change counts from is only metastable, 0.37 J/m² over one that has left the phase, in r²SCAN+rVV10.", "r²SCAN+rVV10": 61.0}, {"member": "3 × (HCl taken up) on each face", "note": "A film that we count as having left this phase is 0.09 J/m² lower in r²SCAN+rVV10. Its faces have over 11 μC/cm² of uncancelled charge. The bare film that its change counts from is only metastable, 0.37 J/m² over one that has left the phase, in r²SCAN+rVV10. Some of its molecules are on no cation, and its levels depend on how those are turned, so they aren't compared.", "r²SCAN+rVV10": 49.0}, {"member": "1 × (NH3 taken up) on each face", "note": "A film that we count as having left this phase is 0.32 J/m² lower in r²SCAN+rVV10. Its faces have over 11 μC/cm² of uncancelled charge. Any faces with which it leaves its phase are passed over, so its faces needn't be those that it has at other thicknesses. The bare film that its change counts from is only metastable, 0.37 J/m² over one that has left the phase, in r²SCAN+rVV10.", "r²SCAN+rVV10": 61.0}, {"member": "3 × (NH3 taken up) on each face", "note": "A film that we count as having left this phase is 0.08 J/m² lower in r²SCAN+rVV10. Its faces have over 11 μC/cm² of uncancelled charge. The bare film that its change counts from is only metastable, 0.37 J/m² over one that has left the phase, in r²SCAN+rVV10. Some of its molecules are on no cation, and its levels depend on how those are turned, so they aren't compared.", "r²SCAN+rVV10": 62.0}, {"member": "1 × (O replaced by 2 F) on each face", "note": "A film that we count as having left this phase is 0.09 J/m² lower in r²SCAN+rVV10. Its faces have over 11 μC/cm² of uncancelled charge. The bare film that its change counts from is only metastable, 0.37 J/m² over one that has left the phase, in r²SCAN+rVV10.", "r²SCAN+rVV10": 63.0}, {"member": "2 × (O replaced by 2 F) on each face", "note": "A film that we count as having left this phase is 0.04 J/m² lower in r²SCAN+rVV10. Its faces have over 11 μC/cm² of uncancelled charge. The bare film that its change counts from is only metastable, 0.37 J/m² over one that has left the phase, in r²SCAN+rVV10.", "r²SCAN+rVV10": 60.0}, {"member": "3 × (O replaced by 2 F) on each face", "note": "A film that we count as having left this phase is 0.11 J/m² lower in r²SCAN+rVV10. Its faces have over 11 μC/cm² of uncancelled charge. Any faces with which it leaves its phase are passed over, so its faces needn't be those that it has at other thicknesses. It may be partway to the tetragonal (P4₂/nmc) phase, whose crystal, turned and evenly strained, fits its middle better than its own does: the atoms are a root-mean-square 0.32 Å off, against 0.35. It lies on another cut of the crystal than the one that breaks the fewest bonds, on which it ended higher or left its phase. Its cut leaves part of a rumpled layer on each face, so each of its layers here joins parts of two. Like films may lie on either cut, and a difference between them can be mainly due to that. The bare film that its change counts from lies on another cut of the crystal, so that change includes rearranging the film from one cut to the other. The bare film that its change counts from is only metastable, 0.37 J/m² over one that has left the phase, in r²SCAN+rVV10.", "r²SCAN+rVV10": 43.0}, {"member": "1 × (O replaced by 2 Cl) on each face", "note": "It has left its phase, as it was cut. The bare film that its change counts from is only metastable, 0.37 J/m² over one that has left the phase, in r²SCAN+rVV10."}, {"member": "1 × (O replaced by NH) on each face", "note": "A film that we count as having left this phase is 0.33 J/m² lower in r²SCAN+rVV10. Its faces have over 11 μC/cm² of uncancelled charge. Any faces with which it leaves its phase are passed over, so its faces needn't be those that it has at other thicknesses. The bare film that its change counts from is only metastable, 0.37 J/m² over one that has left the phase, in r²SCAN+rVV10.", "r²SCAN+rVV10": 36.0}, {"member": "3 × (O replaced by NH) on each face", "note": "Its faces have over 11 μC/cm² of uncancelled charge. It may be partway to the tetragonal (P4₂/nmc) phase, whose crystal, turned and evenly strained, fits its middle better than its own does: the atoms are a root-mean-square 0.27 Å off, against 0.33. The bare film that its change counts from is only metastable, 0.37 J/m² over one that has left the phase, in r²SCAN+rVV10.", "r²SCAN+rVV10": 38.0}, {"member": "1 × (3 O replaced by 2 N) on each face", "note": "Its faces have over 11 μC/cm² of uncancelled charge. The bare film that its change counts from is only metastable, 0.37 J/m² over one that has left the phase, in r²SCAN+rVV10.", "r²SCAN+rVV10": 63.0}, {"member": "1 × (O added as a peroxide) on each face", "note": "It has left its phase, as it was cut. The bare film that its change counts from is only metastable, 0.37 J/m² over one that has left the phase, in r²SCAN+rVV10."}, {"member": "3 × (O added as a peroxide) on each face", "note": "Its faces have over 11 μC/cm² of uncancelled charge. The bare film that its change counts from is only metastable, 0.37 J/m² over one that has left the phase, in r²SCAN+rVV10.", "r²SCAN+rVV10": 56.0}]}, {"quantity": "the film's energy over the compound's usual crystal, against free H2O at 0 K, in meV per cation", "methods_and_checks": ["Single points, in VASP unless another code is named, on r²SCAN+rVV10 structures that the learned potential PET-MAD searched, at 0 K with static nuclei. One-shot HSE06 is HSE06's energy and levels on r²SCAN+rVV10's orbitals, without self-consistency. r²SCAN+rVV10's adsorption energies of water, with no vibrations, against 10 heats measured on oxides' powders: 39% off on average (our mark is 25%), and 10 are too large in size; the changes between them are 59% off (mark 50%), and 26 of 33 go the right way. This missed our marks. r²SCAN+rVV10's adsorption energies of water and ammonia, with no vibrations, against 6 from thermal desorption off single faces of TiO2 and MgO: 24% off on average (our mark is 25%), and 5 are too large in size; the changes between them are 40% off (mark 50%), and 6 of 6 go the right way. This met our marks. r²SCAN+rVV10's surface energies with water, against 7 measured on powders: 62% off on average (our mark is 25%), and 0 are too large in size; the changes between them are 92% off (mark 50%), and 13 of 17 go the right way. This missed our marks. A search with twice the effort, from another seed, found a lower form, by over 0.02 J/m², in 3 of 34 films with an ending or moved ions that keep their phase. The largest gain was 0.09 J/m², or 8% of their mean surface energy. The records give the forms so found, but a film with no such start may have missed as much."], "members": [{"member": "1 × (H2O taken up) on each face", "note": "A film that we count as having left this phase is 0.13 J/m² lower in r²SCAN+rVV10. Its faces have over 11 μC/cm² of uncancelled charge. Any faces with which it leaves its phase are passed over, so its faces needn't be those that it has at other thicknesses. The bare film that its change counts from is only metastable, 0.37 J/m² over one that has left the phase, in r²SCAN+rVV10.", "r²SCAN+rVV10": 362.5, "r²SCAN": 320.7, "PBEsol": 301.4, "LDA": 314.1, "one-shot HSE06": 309.3}, {"member": "2 × (H2O taken up) on each face", "note": "A film that we count as having left this phase is 0.09 J/m² lower in r²SCAN+rVV10. Its faces have over 11 μC/cm² of uncancelled charge. The bare film that its change counts from is only metastable, 0.37 J/m² over one that has left the phase, in r²SCAN+rVV10.", "r²SCAN+rVV10": 180.0, "r²SCAN": 154.3, "PBEsol": 135.9, "LDA": 105.1, "one-shot HSE06": 161.5}, {"member": "3 × (H2O taken up) on each face", "note": "Its faces have over 11 μC/cm² of uncancelled charge. The bare film that its change counts from is only metastable, 0.37 J/m² over one that has left the phase, in r²SCAN+rVV10.", "r²SCAN+rVV10": 46.4, "r²SCAN": 43.4, "PBEsol": 27.4, "LDA": -64.4, "one-shot HSE06": 78.9}, {"member": "4 × (H2O taken up) on each face", "note": "Its faces have over 11 μC/cm² of uncancelled charge. The bare film that its change counts from is only metastable, 0.37 J/m² over one that has left the phase, in r²SCAN+rVV10. Some of its molecules are on no cation, and its levels depend on how those are turned, so they aren't compared.", "r²SCAN+rVV10": -60.9, "r²SCAN": -50.1, "PBEsol": -75.4, "LDA": -206.4, "one-shot HSE06": 0.3}, {"member": "5 × (H2O taken up) on each face", "note": "Its faces have over 11 μC/cm² of uncancelled charge. The bare film that its change counts from is only metastable, 0.37 J/m² over one that has left the phase, in r²SCAN+rVV10. Some of its molecules are on no cation, and its levels depend on how those are turned, so they aren't compared.", "r²SCAN+rVV10": -156.4, "r²SCAN": -131.6, "PBEsol": -171.3, "LDA": -347.2, "one-shot HSE06": -66.2}], "agreement": {"margin": 3.0, "all methods": {"on_each_member's_sign": {"agree": 3, "disagree": 1, "too_close_to_tell": 1}, "on_each_pair's_order": {"agree": 10, "disagree": 0}}, "r²SCAN against r²SCAN+rVV10": {"on_each_member's_sign": {"agree": 5, "disagree": 0}, "on_each_pair's_order": {"agree": 10, "disagree": 0}, "mean_difference": -6.98, "mean_absolute_difference_as_percent_of_the_mean_size": 13.2, "mean_absolute_difference_in_changes_between_members_as_percent_of_their_mean_size": 13.3}, "PBEsol against r²SCAN+rVV10": {"on_each_member's_sign": {"agree": 5, "disagree": 0}, "on_each_pair's_order": {"agree": 10, "disagree": 0}, "mean_difference": -30.7, "mean_absolute_difference_as_percent_of_the_mean_size": 19.1, "mean_absolute_difference_in_changes_between_members_as_percent_of_their_mean_size": 9.6}, "LDA against r²SCAN+rVV10": {"on_each_member's_sign": {"agree": 4, "disagree": 1}, "on_each_pair's_order": {"agree": 10, "disagree": 0}, "mean_difference": -114.0, "mean_absolute_difference_as_percent_of_the_mean_size": 70.8, "mean_absolute_difference_in_changes_between_members_as_percent_of_their_mean_size": 27.8}, "one-shot HSE06 against r²SCAN+rVV10": {"on_each_member's_sign": {"agree": 4, "disagree": 0, "too_close_to_tell": 1}, "on_each_pair's_order": {"agree": 10, "disagree": 0}, "mean_difference": 22.4, "mean_absolute_difference_as_percent_of_the_mean_size": 31.7, "mean_absolute_difference_in_changes_between_members_as_percent_of_their_mean_size": 28.7}}}, {"quantity": "the energy of the change from the bare film, against free H2O at 0 K, in eV for each (H2O taken up)", "methods_and_checks": ["Single points, in VASP unless another code is named, on r²SCAN+rVV10 structures that the learned potential PET-MAD searched, at 0 K with static nuclei. One-shot HSE06 is HSE06's energy and levels on r²SCAN+rVV10's orbitals, without self-consistency. r²SCAN+rVV10's adsorption energies of water, with no vibrations, against 10 heats measured on oxides' powders: 39% off on average (our mark is 25%), and 10 are too large in size; the changes between them are 59% off (mark 50%), and 26 of 33 go the right way. This missed our marks. r²SCAN+rVV10's adsorption energies of water and ammonia, with no vibrations, against 6 from thermal desorption off single faces of TiO2 and MgO: 24% off on average (our mark is 25%), and 5 are too large in size; the changes between them are 40% off (mark 50%), and 6 of 6 go the right way. This met our marks. r²SCAN+rVV10's surface energies with water, against 7 measured on powders: 62% off on average (our mark is 25%), and 0 are too large in size; the changes between them are 92% off (mark 50%), and 13 of 17 go the right way. This missed our marks. A search with twice the effort, from another seed, found a lower form, by over 0.02 J/m², in 3 of 34 films with an ending or moved ions that keep their phase. The largest gain was 0.09 J/m², or 8% of their mean surface energy. The records give the forms so found, but a film with no such start may have missed as much."], "members": [{"member": "1 × (H2O taken up) on each face", "note": "A film that we count as having left this phase is 0.13 J/m² lower in r²SCAN+rVV10. Its faces have over 11 μC/cm² of uncancelled charge. Any faces with which it leaves its phase are passed over, so its faces needn't be those that it has at other thicknesses. The bare film that its change counts from is only metastable, 0.37 J/m² over one that has left the phase, in r²SCAN+rVV10.", "r²SCAN+rVV10": -1.953, "r²SCAN": -1.825, "PBEsol": -1.722, "LDA": -2.063, "one-shot HSE06": -1.725}, {"member": "2 × (H2O taken up) on each face", "note": "A film that we count as having left this phase is 0.09 J/m² lower in r²SCAN+rVV10. Its faces have over 11 μC/cm² of uncancelled charge. The bare film that its change counts from is only metastable, 0.37 J/m² over one that has left the phase, in r²SCAN+rVV10.", "r²SCAN+rVV10": -1.706, "r²SCAN": -1.578, "PBEsol": -1.523, "LDA": -1.868, "one-shot HSE06": -1.454}, {"member": "3 × (H2O taken up) on each face", "note": "Its faces have over 11 μC/cm² of uncancelled charge. The bare film that its change counts from is only metastable, 0.37 J/m² over one that has left the phase, in r²SCAN+rVV10.", "r²SCAN+rVV10": -1.494, "r²SCAN": -1.348, "PBEsol": -1.305, "LDA": -1.697, "one-shot HSE06": -1.189}, {"member": "4 × (H2O taken up) on each face", "note": "Its faces have over 11 μC/cm² of uncancelled charge. The bare film that its change counts from is only metastable, 0.37 J/m² over one that has left the phase, in r²SCAN+rVV10. Some of its molecules are on no cation, and its levels depend on how those are turned, so they aren't compared.", "r²SCAN+rVV10": -1.335, "r²SCAN": -1.198, "PBEsol": -1.184, "LDA": -1.557, "one-shot HSE06": -1.049}, {"member": "5 × (H2O taken up) on each face", "note": "Its faces have over 11 μC/cm² of uncancelled charge. The bare film that its change counts from is only metastable, 0.37 J/m² over one that has left the phase, in r²SCAN+rVV10. Some of its molecules are on no cation, and its levels depend on how those are turned, so they aren't compared.", "r²SCAN+rVV10": -1.221, "r²SCAN": -1.089, "PBEsol": -1.101, "LDA": -1.471, "one-shot HSE06": -0.946}], "agreement": {"margin": 0.03, "all methods": {"on_each_member's_sign": {"agree": 5, "disagree": 0}, "on_each_pair's_order": {"agree": 10, "disagree": 0}}, "r²SCAN against r²SCAN+rVV10": {"on_each_member's_sign": {"agree": 5, "disagree": 0}, "on_each_pair's_order": {"agree": 10, "disagree": 0}, "mean_difference": 0.134, "mean_absolute_difference_as_percent_of_the_mean_size": 8.7, "mean_absolute_difference_in_changes_between_members_as_percent_of_their_mean_size": 2.5}, "PBEsol against r²SCAN+rVV10": {"on_each_member's_sign": {"agree": 5, "disagree": 0}, "on_each_pair's_order": {"agree": 10, "disagree": 0}, "mean_difference": 0.175, "mean_absolute_difference_as_percent_of_the_mean_size": 11.3, "mean_absolute_difference_in_changes_between_members_as_percent_of_their_mean_size": 14.2}, "LDA against r²SCAN+rVV10": {"on_each_member's_sign": {"agree": 5, "disagree": 0}, "on_each_pair's_order": {"agree": 10, "disagree": 0}, "mean_difference": -0.189, "mean_absolute_difference_as_percent_of_the_mean_size": 12.3, "mean_absolute_difference_in_changes_between_members_as_percent_of_their_mean_size": 18.5}, "one-shot HSE06 against r²SCAN+rVV10": {"on_each_member's_sign": {"agree": 5, "disagree": 0}, "on_each_pair's_order": {"agree": 10, "disagree": 0}, "mean_difference": 0.269, "mean_absolute_difference_as_percent_of_the_mean_size": 17.5, "mean_absolute_difference_in_changes_between_members_as_percent_of_their_mean_size": 10.2}}}, {"quantity": "the film's energy over the compound's usual crystal, against free HF at 0 K, in meV per cation", "methods_and_checks": ["Single points, in VASP unless another code is named, on r²SCAN+rVV10 structures that the learned potential PET-MAD searched, at 0 K with static nuclei. One-shot HSE06 is HSE06's energy and levels on r²SCAN+rVV10's orbitals, without self-consistency. It hasn't been checked against measurements. A search with twice the effort, from another seed, found a lower form, by over 0.02 J/m², in 3 of 34 films with an ending or moved ions that keep their phase. The largest gain was 0.09 J/m², or 8% of their mean surface energy. The records give the forms so found, but a film with no such start may have missed as much."], "members": [{"member": "1 × (HF taken up) on each face", "note": "A film that we count as having left this phase is 0.13 J/m² lower in r²SCAN+rVV10. Its faces have over 11 μC/cm² of uncancelled charge. Any faces with which it leaves its phase are passed over, so its faces needn't be those that it has at other thicknesses. The bare film that its change counts from is only metastable, 0.37 J/m² over one that has left the phase, in r²SCAN+rVV10.", "r²SCAN+rVV10": 286.4, "r²SCAN": 240.3, "PBEsol": 227.9, "LDA": 248.1, "one-shot HSE06": 229.5}, {"member": "3 × (HF taken up) on each face", "note": "Its faces have over 11 μC/cm² of uncancelled charge. The bare film that its change counts from is only metastable, 0.37 J/m² over one that has left the phase, in r²SCAN+rVV10.", "r²SCAN+rVV10": -169.3, "r²SCAN": -186.5, "PBEsol": -164.6, "LDA": -235.8, "one-shot HSE06": -152.0}], "agreement": {"margin": 3.0, "all methods": {"on_each_member's_sign": {"agree": 2, "disagree": 0}, "on_each_pair's_order": {"agree": 1, "disagree": 0}}, "r²SCAN against r²SCAN+rVV10": {"on_each_member's_sign": {"agree": 2, "disagree": 0}, "on_each_pair's_order": {"agree": 1, "disagree": 0}, "mean_difference": -31.6, "mean_absolute_difference_as_percent_of_the_mean_size": 13.9, "mean_absolute_difference_in_changes_between_members_as_percent_of_their_mean_size": 6.3}, "PBEsol against r²SCAN+rVV10": {"on_each_member's_sign": {"agree": 2, "disagree": 0}, "on_each_pair's_order": {"agree": 1, "disagree": 0}, "mean_difference": -26.9, "mean_absolute_difference_as_percent_of_the_mean_size": 13.9, "mean_absolute_difference_in_changes_between_members_as_percent_of_their_mean_size": 13.9}, "LDA against r²SCAN+rVV10": {"on_each_member's_sign": {"agree": 2, "disagree": 0}, "on_each_pair's_order": {"agree": 1, "disagree": 0}, "mean_difference": -52.4, "mean_absolute_difference_as_percent_of_the_mean_size": 23.0, "mean_absolute_difference_in_changes_between_members_as_percent_of_their_mean_size": 6.2}, "one-shot HSE06 against r²SCAN+rVV10": {"on_each_member's_sign": {"agree": 2, "disagree": 0}, "on_each_pair's_order": {"agree": 1, "disagree": 0}, "mean_difference": -19.8, "mean_absolute_difference_as_percent_of_the_mean_size": 16.3, "mean_absolute_difference_in_changes_between_members_as_percent_of_their_mean_size": 16.3}}}, {"quantity": "the energy of the change from the bare film, against free HF at 0 K, in eV for each (HF taken up)", "methods_and_checks": ["Single points, in VASP unless another code is named, on r²SCAN+rVV10 structures that the learned potential PET-MAD searched, at 0 K with static nuclei. One-shot HSE06 is HSE06's energy and levels on r²SCAN+rVV10's orbitals, without self-consistency. It hasn't been checked against measurements. A search with twice the effort, from another seed, found a lower form, by over 0.02 J/m², in 3 of 34 films with an ending or moved ions that keep their phase. The largest gain was 0.09 J/m², or 8% of their mean surface energy. The records give the forms so found, but a film with no such start may have missed as much."], "members": [{"member": "1 × (HF taken up) on each face", "note": "A film that we count as having left this phase is 0.13 J/m² lower in r²SCAN+rVV10. Its faces have over 11 μC/cm² of uncancelled charge. Any faces with which it leaves its phase are passed over, so its faces needn't be those that it has at other thicknesses. The bare film that its change counts from is only metastable, 0.37 J/m² over one that has left the phase, in r²SCAN+rVV10.", "r²SCAN+rVV10": -2.561, "r²SCAN": -2.468, "PBEsol": -2.31, "LDA": -2.591, "one-shot HSE06": -2.364}, {"member": "3 × (HF taken up) on each face", "note": "Its faces have over 11 μC/cm² of uncancelled charge. The bare film that its change counts from is only metastable, 0.37 J/m² over one that has left the phase, in r²SCAN+rVV10.", "r²SCAN+rVV10": -2.069, "r²SCAN": -1.961, "PBEsol": -1.817, "LDA": -2.154, "one-shot HSE06": -1.805}], "agreement": {"margin": 0.03, "all methods": {"on_each_member's_sign": {"agree": 2, "disagree": 0}, "on_each_pair's_order": {"agree": 1, "disagree": 0}}, "r²SCAN against r²SCAN+rVV10": {"on_each_member's_sign": {"agree": 2, "disagree": 0}, "on_each_pair's_order": {"agree": 1, "disagree": 0}, "mean_difference": 0.1, "mean_absolute_difference_as_percent_of_the_mean_size": 4.3, "mean_absolute_difference_in_changes_between_members_as_percent_of_their_mean_size": 3.0}, "PBEsol against r²SCAN+rVV10": {"on_each_member's_sign": {"agree": 2, "disagree": 0}, "on_each_pair's_order": {"agree": 1, "disagree": 0}, "mean_difference": 0.251, "mean_absolute_difference_as_percent_of_the_mean_size": 10.9, "mean_absolute_difference_in_changes_between_members_as_percent_of_their_mean_size": 0.2}, "LDA against r²SCAN+rVV10": {"on_each_member's_sign": {"agree": 2, "disagree": 0}, "on_each_pair's_order": {"agree": 1, "disagree": 0}, "mean_difference": -0.0575, "mean_absolute_difference_as_percent_of_the_mean_size": 2.5, "mean_absolute_difference_in_changes_between_members_as_percent_of_their_mean_size": 11.2}, "one-shot HSE06 against r²SCAN+rVV10": {"on_each_member's_sign": {"agree": 2, "disagree": 0}, "on_each_pair's_order": {"agree": 1, "disagree": 0}, "mean_difference": 0.231, "mean_absolute_difference_as_percent_of_the_mean_size": 10.0, "mean_absolute_difference_in_changes_between_members_as_percent_of_their_mean_size": 13.6}}}, {"quantity": "the film's energy over the compound's usual crystal, against free HCl at 0 K, in meV per cation", "methods_and_checks": ["Single points, in VASP unless another code is named, on r²SCAN+rVV10 structures that the learned potential PET-MAD searched, at 0 K with static nuclei. One-shot HSE06 is HSE06's energy and levels on r²SCAN+rVV10's orbitals, without self-consistency. It hasn't been checked against measurements. A search with twice the effort, from another seed, found a lower form, by over 0.02 J/m², in 3 of 34 films with an ending or moved ions that keep their phase. The largest gain was 0.09 J/m², or 8% of their mean surface energy. The records give the forms so found, but a film with no such start may have missed as much."], "members": [{"member": "1 × (HCl taken up) on each face", "note": "A film that we count as having left this phase is 0.14 J/m² lower in r²SCAN+rVV10. Its faces have over 11 μC/cm² of uncancelled charge. Any faces with which it leaves its phase are passed over, so its faces needn't be those that it has at other thicknesses. The bare film that its change counts from is only metastable, 0.37 J/m² over one that has left the phase, in r²SCAN+rVV10.", "r²SCAN+rVV10": 305.0, "r²SCAN": 267.3, "PBEsol": 253.9, "LDA": 271.3, "one-shot HSE06": 253.3}, {"member": "3 × (HCl taken up) on each face", "note": "A film that we count as having left this phase is 0.09 J/m² lower in r²SCAN+rVV10. Its faces have over 11 μC/cm² of uncancelled charge. The bare film that its change counts from is only metastable, 0.37 J/m² over one that has left the phase, in r²SCAN+rVV10. Some of its molecules are on no cation, and its levels depend on how those are turned, so they aren't compared.", "r²SCAN+rVV10": -6.1, "r²SCAN": 9.7, "PBEsol": -7.3, "LDA": -88.0, "one-shot HSE06": 40.5}], "agreement": {"margin": 3.0, "all methods": {"on_each_member's_sign": {"agree": 1, "disagree": 1}, "on_each_pair's_order": {"agree": 1, "disagree": 0}}, "r²SCAN against r²SCAN+rVV10": {"on_each_member's_sign": {"agree": 1, "disagree": 1}, "on_each_pair's_order": {"agree": 1, "disagree": 0}, "mean_difference": -10.9, "mean_absolute_difference_as_percent_of_the_mean_size": 17.2, "mean_absolute_difference_in_changes_between_members_as_percent_of_their_mean_size": 17.2}, "PBEsol against r²SCAN+rVV10": {"on_each_member's_sign": {"agree": 2, "disagree": 0}, "on_each_pair's_order": {"agree": 1, "disagree": 0}, "mean_difference": -26.1, "mean_absolute_difference_as_percent_of_the_mean_size": 16.8, "mean_absolute_difference_in_changes_between_members_as_percent_of_their_mean_size": 16.0}, "LDA against r²SCAN+rVV10": {"on_each_member's_sign": {"agree": 2, "disagree": 0}, "on_each_pair's_order": {"agree": 1, "disagree": 0}, "mean_difference": -57.8, "mean_absolute_difference_as_percent_of_the_mean_size": 37.2, "mean_absolute_difference_in_changes_between_members_as_percent_of_their_mean_size": 15.5}, "one-shot HSE06 against r²SCAN+rVV10": {"on_each_member's_sign": {"agree": 1, "disagree": 1}, "on_each_pair's_order": {"agree": 1, "disagree": 0}, "mean_difference": -2.55, "mean_absolute_difference_as_percent_of_the_mean_size": 31.6, "mean_absolute_difference_in_changes_between_members_as_percent_of_their_mean_size": 31.6}}}, {"quantity": "the energy of the change from the bare film, against free HCl at 0 K, in eV for each (HCl taken up)", "methods_and_checks": ["Single points, in VASP unless another code is named, on r²SCAN+rVV10 structures that the learned potential PET-MAD searched, at 0 K with static nuclei. One-shot HSE06 is HSE06's energy and levels on r²SCAN+rVV10's orbitals, without self-consistency. It hasn't been checked against measurements. A search with twice the effort, from another seed, found a lower form, by over 0.02 J/m², in 3 of 34 films with an ending or moved ions that keep their phase. The largest gain was 0.09 J/m², or 8% of their mean surface energy. The records give the forms so found, but a film with no such start may have missed as much."], "members": [{"member": "1 × (HCl taken up) on each face", "note": "A film that we count as having left this phase is 0.14 J/m² lower in r²SCAN+rVV10. Its faces have over 11 μC/cm² of uncancelled charge. Any faces with which it leaves its phase are passed over, so its faces needn't be those that it has at other thicknesses. The bare film that its change counts from is only metastable, 0.37 J/m² over one that has left the phase, in r²SCAN+rVV10.", "r²SCAN+rVV10": -2.412, "r²SCAN": -2.253, "PBEsol": -2.102, "LDA": -2.405, "one-shot HSE06": -2.174}, {"member": "3 × (HCl taken up) on each face", "note": "A film that we count as having left this phase is 0.09 J/m² lower in r²SCAN+rVV10. Its faces have over 11 μC/cm² of uncancelled charge. The bare film that its change counts from is only metastable, 0.37 J/m² over one that has left the phase, in r²SCAN+rVV10. Some of its molecules are on no cation, and its levels depend on how those are turned, so they aren't compared.", "r²SCAN+rVV10": -1.634, "r²SCAN": -1.438, "PBEsol": -1.397, "LDA": -1.76, "one-shot HSE06": -1.292}], "agreement": {"margin": 0.03, "all methods": {"on_each_member's_sign": {"agree": 2, "disagree": 0}, "on_each_pair's_order": {"agree": 1, "disagree": 0}}, "r²SCAN against r²SCAN+rVV10": {"on_each_member's_sign": {"agree": 2, "disagree": 0}, "on_each_pair's_order": {"agree": 1, "disagree": 0}, "mean_difference": 0.177, "mean_absolute_difference_as_percent_of_the_mean_size": 8.8, "mean_absolute_difference_in_changes_between_members_as_percent_of_their_mean_size": 4.8}, "PBEsol against r²SCAN+rVV10": {"on_each_member's_sign": {"agree": 2, "disagree": 0}, "on_each_pair's_order": {"agree": 1, "disagree": 0}, "mean_difference": 0.273, "mean_absolute_difference_as_percent_of_the_mean_size": 13.5, "mean_absolute_difference_in_changes_between_members_as_percent_of_their_mean_size": 9.4}, "LDA against r²SCAN+rVV10": {"on_each_member's_sign": {"agree": 2, "disagree": 0}, "on_each_pair's_order": {"agree": 1, "disagree": 0}, "mean_difference": -0.0595, "mean_absolute_difference_as_percent_of_the_mean_size": 3.3, "mean_absolute_difference_in_changes_between_members_as_percent_of_their_mean_size": 17.1}, "one-shot HSE06 against r²SCAN+rVV10": {"on_each_member's_sign": {"agree": 2, "disagree": 0}, "on_each_pair's_order": {"agree": 1, "disagree": 0}, "mean_difference": 0.29, "mean_absolute_difference_as_percent_of_the_mean_size": 14.3, "mean_absolute_difference_in_changes_between_members_as_percent_of_their_mean_size": 13.4}}}, {"quantity": "the film's energy over the compound's usual crystal, against free NH3 at 0 K, in meV per cation", "methods_and_checks": ["Single points, in VASP unless another code is named, on r²SCAN+rVV10 structures that the learned potential PET-MAD searched, at 0 K with static nuclei. One-shot HSE06 is HSE06's energy and levels on r²SCAN+rVV10's orbitals, without self-consistency. r²SCAN+rVV10's adsorption energies of water, with no vibrations, against 10 heats measured on oxides' powders: 39% off on average (our mark is 25%), and 10 are too large in size; the changes between them are 59% off (mark 50%), and 26 of 33 go the right way. This missed our marks. r²SCAN+rVV10's adsorption energies of water and ammonia, with no vibrations, against 6 from thermal desorption off single faces of TiO2 and MgO: 24% off on average (our mark is 25%), and 5 are too large in size; the changes between them are 40% off (mark 50%), and 6 of 6 go the right way. This met our marks. r²SCAN+rVV10's surface energies with water, against 7 measured on powders: 62% off on average (our mark is 25%), and 0 are too large in size; the changes between them are 92% off (mark 50%), and 13 of 17 go the right way. This missed our marks. A search with twice the effort, from another seed, found a lower form, by over 0.02 J/m², in 3 of 34 films with an ending or moved ions that keep their phase. The largest gain was 0.09 J/m², or 8% of their mean surface energy. The records give the forms so found, but a film with no such start may have missed as much."], "members": [{"member": "1 × (NH3 taken up) on each face", "note": "A film that we count as having left this phase is 0.32 J/m² lower in r²SCAN+rVV10. Its faces have over 11 μC/cm² of uncancelled charge. Any faces with which it leaves its phase are passed over, so its faces needn't be those that it has at other thicknesses. The bare film that its change counts from is only metastable, 0.37 J/m² over one that has left the phase, in r²SCAN+rVV10.", "r²SCAN+rVV10": 443.4, "r²SCAN": 404.7, "PBEsol": 379.2, "LDA": 391.3, "one-shot HSE06": 390.5}, {"member": "3 × (NH3 taken up) on each face", "note": "A film that we count as having left this phase is 0.08 J/m² lower in r²SCAN+rVV10. Its faces have over 11 μC/cm² of uncancelled charge. The bare film that its change counts from is only metastable, 0.37 J/m² over one that has left the phase, in r²SCAN+rVV10. Some of its molecules are on no cation, and its levels depend on how those are turned, so they aren't compared.", "r²SCAN+rVV10": 195.6, "r²SCAN": 199.7, "PBEsol": 166.0, "LDA": 88.8, "one-shot HSE06": 223.3}], "agreement": {"margin": 3.0, "all methods": {"on_each_member's_sign": {"agree": 2, "disagree": 0}, "on_each_pair's_order": {"agree": 1, "disagree": 0}}, "r²SCAN against r²SCAN+rVV10": {"on_each_member's_sign": {"agree": 2, "disagree": 0}, "on_each_pair's_order": {"agree": 1, "disagree": 0}, "mean_difference": -17.3, "mean_absolute_difference_as_percent_of_the_mean_size": 6.7, "mean_absolute_difference_in_changes_between_members_as_percent_of_their_mean_size": 17.3}, "PBEsol against r²SCAN+rVV10": {"on_each_member's_sign": {"agree": 2, "disagree": 0}, "on_each_pair's_order": {"agree": 1, "disagree": 0}, "mean_difference": -46.9, "mean_absolute_difference_as_percent_of_the_mean_size": 14.7, "mean_absolute_difference_in_changes_between_members_as_percent_of_their_mean_size": 14.0}, "LDA against r²SCAN+rVV10": {"on_each_member's_sign": {"agree": 2, "disagree": 0}, "on_each_pair's_order": {"agree": 1, "disagree": 0}, "mean_difference": -79.4, "mean_absolute_difference_as_percent_of_the_mean_size": 24.9, "mean_absolute_difference_in_changes_between_members_as_percent_of_their_mean_size": 22.1}, "one-shot HSE06 against r²SCAN+rVV10": {"on_each_member's_sign": {"agree": 2, "disagree": 0}, "on_each_pair's_order": {"agree": 1, "disagree": 0}, "mean_difference": -12.6, "mean_absolute_difference_as_percent_of_the_mean_size": 12.6, "mean_absolute_difference_in_changes_between_members_as_percent_of_their_mean_size": 32.5}}}, {"quantity": "the energy of the change from the bare film, against free NH3 at 0 K, in eV for each (NH3 taken up)", "methods_and_checks": ["Single points, in VASP unless another code is named, on r²SCAN+rVV10 structures that the learned potential PET-MAD searched, at 0 K with static nuclei. One-shot HSE06 is HSE06's energy and levels on r²SCAN+rVV10's orbitals, without self-consistency. r²SCAN+rVV10's adsorption energies of water, with no vibrations, against 10 heats measured on oxides' powders: 39% off on average (our mark is 25%), and 10 are too large in size; the changes between them are 59% off (mark 50%), and 26 of 33 go the right way. This missed our marks. r²SCAN+rVV10's adsorption energies of water and ammonia, with no vibrations, against 6 from thermal desorption off single faces of TiO2 and MgO: 24% off on average (our mark is 25%), and 5 are too large in size; the changes between them are 40% off (mark 50%), and 6 of 6 go the right way. This met our marks. r²SCAN+rVV10's surface energies with water, against 7 measured on powders: 62% off on average (our mark is 25%), and 0 are too large in size; the changes between them are 92% off (mark 50%), and 13 of 17 go the right way. This missed our marks. A search with twice the effort, from another seed, found a lower form, by over 0.02 J/m², in 3 of 34 films with an ending or moved ions that keep their phase. The largest gain was 0.09 J/m², or 8% of their mean surface energy. The records give the forms so found, but a film with no such start may have missed as much."], "members": [{"member": "1 × (NH3 taken up) on each face", "note": "A film that we count as having left this phase is 0.32 J/m² lower in r²SCAN+rVV10. Its faces have over 11 μC/cm² of uncancelled charge. Any faces with which it leaves its phase are passed over, so its faces needn't be those that it has at other thicknesses. The bare film that its change counts from is only metastable, 0.37 J/m² over one that has left the phase, in r²SCAN+rVV10.", "r²SCAN+rVV10": -1.306, "r²SCAN": -1.153, "PBEsol": -1.1, "LDA": -1.445, "one-shot HSE06": -1.076}, {"member": "3 × (NH3 taken up) on each face", "note": "A film that we count as having left this phase is 0.08 J/m² lower in r²SCAN+rVV10. Its faces have over 11 μC/cm² of uncancelled charge. The bare film that its change counts from is only metastable, 0.37 J/m² over one that has left the phase, in r²SCAN+rVV10. Some of its molecules are on no cation, and its levels depend on how those are turned, so they aren't compared.", "r²SCAN+rVV10": -1.096, "r²SCAN": -0.931, "PBEsol": -0.935, "LDA": -1.288, "one-shot HSE06": -0.804}], "agreement": {"margin": 0.03, "all methods": {"on_each_member's_sign": {"agree": 2, "disagree": 0}, "on_each_pair's_order": {"agree": 1, "disagree": 0}}, "r²SCAN against r²SCAN+rVV10": {"on_each_member's_sign": {"agree": 2, "disagree": 0}, "on_each_pair's_order": {"agree": 1, "disagree": 0}, "mean_difference": 0.159, "mean_absolute_difference_as_percent_of_the_mean_size": 13.2, "mean_absolute_difference_in_changes_between_members_as_percent_of_their_mean_size": 5.7}, "PBEsol against r²SCAN+rVV10": {"on_each_member's_sign": {"agree": 2, "disagree": 0}, "on_each_pair's_order": {"agree": 1, "disagree": 0}, "mean_difference": 0.183, "mean_absolute_difference_as_percent_of_the_mean_size": 15.3, "mean_absolute_difference_in_changes_between_members_as_percent_of_their_mean_size": 21.4}, "LDA against r²SCAN+rVV10": {"on_each_member's_sign": {"agree": 2, "disagree": 0}, "on_each_pair's_order": {"agree": 1, "disagree": 0}, "mean_difference": -0.165, "mean_absolute_difference_as_percent_of_the_mean_size": 13.8, "mean_absolute_difference_in_changes_between_members_as_percent_of_their_mean_size": 25.2}, "one-shot HSE06 against r²SCAN+rVV10": {"on_each_member's_sign": {"agree": 2, "disagree": 0}, "on_each_pair's_order": {"agree": 1, "disagree": 0}, "mean_difference": 0.261, "mean_absolute_difference_as_percent_of_the_mean_size": 21.7, "mean_absolute_difference_in_changes_between_members_as_percent_of_their_mean_size": 29.5}}}, {"quantity": "the film's energy over the compound's usual crystal, against free HF and H2O at 0 K, in meV per cation", "methods_and_checks": ["Single points, in VASP unless another code is named, on r²SCAN+rVV10 structures that the learned potential PET-MAD searched, at 0 K with static nuclei. One-shot HSE06 is HSE06's energy and levels on r²SCAN+rVV10's orbitals, without self-consistency. It hasn't been checked against measurements. A search with twice the effort, from another seed, found a lower form, by over 0.02 J/m², in 3 of 34 films with an ending or moved ions that keep their phase. The largest gain was 0.09 J/m², or 8% of their mean surface energy. The records give the forms so found, but a film with no such start may have missed as much."], "members": [{"member": "1 × (O replaced by 2 F) on each face", "note": "A film that we count as having left this phase is 0.09 J/m² lower in r²SCAN+rVV10. Its faces have over 11 μC/cm² of uncancelled charge. The bare film that its change counts from is only metastable, 0.37 J/m² over one that has left the phase, in r²SCAN+rVV10.", "r²SCAN+rVV10": 241.3, "r²SCAN": 190.1, "PBEsol": 188.7, "LDA": 215.2, "one-shot HSE06": 180.5}, {"member": "2 × (O replaced by 2 F) on each face", "note": "A film that we count as having left this phase is 0.04 J/m² lower in r²SCAN+rVV10. Its faces have over 11 μC/cm² of uncancelled charge. The bare film that its change counts from is only metastable, 0.37 J/m² over one that has left the phase, in r²SCAN+rVV10.", "r²SCAN+rVV10": -15.8, "r²SCAN": -59.7, "PBEsol": -32.9, "LDA": -36.5, "one-shot HSE06": -47.2}, {"member": "3 × (O replaced by 2 F) on each face", "note": "A film that we count as having left this phase is 0.11 J/m² lower in r²SCAN+rVV10. Its faces have over 11 μC/cm² of uncancelled charge. Any faces with which it leaves its phase are passed over, so its faces needn't be those that it has at other thicknesses. It may be partway to the tetragonal (P4₂/nmc) phase, whose crystal, turned and evenly strained, fits its middle better than its own does: the atoms are a root-mean-square 0.32 Å off, against 0.35. It lies on another cut of the crystal than the one that breaks the fewest bonds, on which it ended higher or left its phase. Its cut leaves part of a rumpled layer on each face, so each of its layers here joins parts of two. Like films may lie on either cut, and a difference between them can be mainly due to that. The bare film that its change counts from lies on another cut of the crystal, so that change includes rearranging the film from one cut to the other. The bare film that its change counts from is only metastable, 0.37 J/m² over one that has left the phase, in r²SCAN+rVV10.", "r²SCAN+rVV10": -209.5, "r²SCAN": -248.3, "PBEsol": -186.5, "LDA": -225.4, "one-shot HSE06": -208.0}], "agreement": {"margin": 3.0, "all methods": {"on_each_member's_sign": {"agree": 3, "disagree": 0}, "on_each_pair's_order": {"agree": 3, "disagree": 0}}, "r²SCAN against r²SCAN+rVV10": {"on_each_member's_sign": {"agree": 3, "disagree": 0}, "on_each_pair's_order": {"agree": 3, "disagree": 0}, "mean_difference": -44.6, "mean_absolute_difference_as_percent_of_the_mean_size": 28.7, "mean_absolute_difference_in_changes_between_members_as_percent_of_their_mean_size": 2.8}, "PBEsol against r²SCAN+rVV10": {"on_each_member's_sign": {"agree": 3, "disagree": 0}, "on_each_pair's_order": {"agree": 3, "disagree": 0}, "mean_difference": -15.6, "mean_absolute_difference_as_percent_of_the_mean_size": 19.9, "mean_absolute_difference_in_changes_between_members_as_percent_of_their_mean_size": 16.8}, "LDA against r²SCAN+rVV10": {"on_each_member's_sign": {"agree": 3, "disagree": 0}, "on_each_pair's_order": {"agree": 3, "disagree": 0}, "mean_difference": -20.9, "mean_absolute_difference_as_percent_of_the_mean_size": 13.4, "mean_absolute_difference_in_changes_between_members_as_percent_of_their_mean_size": 2.3}, "one-shot HSE06 against r²SCAN+rVV10": {"on_each_member's_sign": {"agree": 3, "disagree": 0}, "on_each_pair's_order": {"agree": 3, "disagree": 0}, "mean_difference": -30.2, "mean_absolute_difference_as_percent_of_the_mean_size": 20.1, "mean_absolute_difference_in_changes_between_members_as_percent_of_their_mean_size": 13.8}}}, {"quantity": "the energy of the change from the bare film, against free HF and H2O at 0 K, in eV for each (O replaced by 2 F)", "methods_and_checks": ["Single points, in VASP unless another code is named, on r²SCAN+rVV10 structures that the learned potential PET-MAD searched, at 0 K with static nuclei. One-shot HSE06 is HSE06's energy and levels on r²SCAN+rVV10's orbitals, without self-consistency. It hasn't been checked against measurements. A search with twice the effort, from another seed, found a lower form, by over 0.02 J/m², in 3 of 34 films with an ending or moved ions that keep their phase. The largest gain was 0.09 J/m², or 8% of their mean surface energy. The records give the forms so found, but a film with no such start may have missed as much."], "members": [{"member": "1 × (O replaced by 2 F) on each face", "note": "A film that we count as having left this phase is 0.09 J/m² lower in r²SCAN+rVV10. Its faces have over 11 μC/cm² of uncancelled charge. The bare film that its change counts from is only metastable, 0.37 J/m² over one that has left the phase, in r²SCAN+rVV10.", "r²SCAN+rVV10": -2.922, "r²SCAN": -2.87, "PBEsol": -2.624, "LDA": -2.854, "one-shot HSE06": -2.756}, {"member": "2 × (O replaced by 2 F) on each face", "note": "A film that we count as having left this phase is 0.04 J/m² lower in r²SCAN+rVV10. Its faces have over 11 μC/cm² of uncancelled charge. The bare film that its change counts from is only metastable, 0.37 J/m² over one that has left the phase, in r²SCAN+rVV10.", "r²SCAN+rVV10": -2.49, "r²SCAN": -2.434, "PBEsol": -2.198, "LDA": -2.434, "one-shot HSE06": -2.289}, {"member": "3 × (O replaced by 2 F) on each face", "note": "A film that we count as having left this phase is 0.11 J/m² lower in r²SCAN+rVV10. Its faces have over 11 μC/cm² of uncancelled charge. Any faces with which it leaves its phase are passed over, so its faces needn't be those that it has at other thicknesses. It may be partway to the tetragonal (P4₂/nmc) phase, whose crystal, turned and evenly strained, fits its middle better than its own does: the atoms are a root-mean-square 0.32 Å off, against 0.35. It lies on another cut of the crystal than the one that breaks the fewest bonds, on which it ended higher or left its phase. Its cut leaves part of a rumpled layer on each face, so each of its layers here joins parts of two. Like films may lie on either cut, and a difference between them can be mainly due to that. The bare film that its change counts from lies on another cut of the crystal, so that change includes rearranging the film from one cut to the other. The bare film that its change counts from is only metastable, 0.37 J/m² over one that has left the phase, in r²SCAN+rVV10.", "r²SCAN+rVV10": -2.176, "r²SCAN": -2.126, "PBEsol": -1.875, "LDA": -2.126, "one-shot HSE06": -1.955}], "agreement": {"margin": 0.03, "all methods": {"on_each_member's_sign": {"agree": 3, "disagree": 0}, "on_each_pair's_order": {"agree": 3, "disagree": 0}}, "r²SCAN against r²SCAN+rVV10": {"on_each_member's_sign": {"agree": 3, "disagree": 0}, "on_each_pair's_order": {"agree": 3, "disagree": 0}, "mean_difference": 0.0527, "mean_absolute_difference_as_percent_of_the_mean_size": 2.1, "mean_absolute_difference_in_changes_between_members_as_percent_of_their_mean_size": 0.8}, "PBEsol against r²SCAN+rVV10": {"on_each_member's_sign": {"agree": 3, "disagree": 0}, "on_each_pair's_order": {"agree": 3, "disagree": 0}, "mean_difference": 0.297, "mean_absolute_difference_as_percent_of_the_mean_size": 11.7, "mean_absolute_difference_in_changes_between_members_as_percent_of_their_mean_size": 1.2}, "LDA against r²SCAN+rVV10": {"on_each_member's_sign": {"agree": 3, "disagree": 0}, "on_each_pair's_order": {"agree": 3, "disagree": 0}, "mean_difference": 0.058, "mean_absolute_difference_as_percent_of_the_mean_size": 2.3, "mean_absolute_difference_in_changes_between_members_as_percent_of_their_mean_size": 2.4}, "one-shot HSE06 against r²SCAN+rVV10": {"on_each_member's_sign": {"agree": 3, "disagree": 0}, "on_each_pair's_order": {"agree": 3, "disagree": 0}, "mean_difference": 0.196, "mean_absolute_difference_as_percent_of_the_mean_size": 7.7, "mean_absolute_difference_in_changes_between_members_as_percent_of_their_mean_size": 7.4}}}, {"quantity": "the film's energy over the compound's usual crystal, against free NH3 and H2O at 0 K, in meV per cation", "methods_and_checks": ["Single points, in VASP unless another code is named, on r²SCAN+rVV10 structures that the learned potential PET-MAD searched, at 0 K with static nuclei. One-shot HSE06 is HSE06's energy and levels on r²SCAN+rVV10's orbitals, without self-consistency. It hasn't been checked against measurements. A search with twice the effort, from another seed, found a lower form, by over 0.02 J/m², in 3 of 34 films with an ending or moved ions that keep their phase. The largest gain was 0.09 J/m², or 8% of their mean surface energy. The records give the forms so found, but a film with no such start may have missed as much."], "members": [{"member": "1 × (O replaced by NH) on each face", "note": "A film that we count as having left this phase is 0.33 J/m² lower in r²SCAN+rVV10. Its faces have over 11 μC/cm² of uncancelled charge. Any faces with which it leaves its phase are passed over, so its faces needn't be those that it has at other thicknesses. The bare film that its change counts from is only metastable, 0.37 J/m² over one that has left the phase, in r²SCAN+rVV10.", "r²SCAN+rVV10": 744.7, "r²SCAN": 691.8, "PBEsol": 641.7, "LDA": 695.9, "one-shot HSE06": 656.3, "HSE06": 656.1}, {"member": "3 × (O replaced by NH) on each face", "note": "Its faces have over 11 μC/cm² of uncancelled charge. It may be partway to the tetragonal (P4₂/nmc) phase, whose crystal, turned and evenly strained, fits its middle better than its own does: the atoms are a root-mean-square 0.27 Å off, against 0.33. The bare film that its change counts from is only metastable, 0.37 J/m² over one that has left the phase, in r²SCAN+rVV10.", "r²SCAN+rVV10": 969.0, "r²SCAN": 923.8, "PBEsol": 855.5, "LDA": 918.4, "one-shot HSE06": 877.6, "HSE06": 877.2}, {"member": "1 × (3 O replaced by 2 N) on each face", "note": "Its faces have over 11 μC/cm² of uncancelled charge. The bare film that its change counts from is only metastable, 0.37 J/m² over one that has left the phase, in r²SCAN+rVV10.", "r²SCAN+rVV10": 1133.4, "r²SCAN": 1062.5, "PBEsol": 977.5, "LDA": 1093.7, "one-shot HSE06": 983.4, "HSE06": 984.1}], "agreement": {"margin": 3.0, "all methods": {"on_each_member's_sign": {"agree": 3, "disagree": 0}, "on_each_pair's_order": {"agree": 3, "disagree": 0}}, "r²SCAN against r²SCAN+rVV10": {"on_each_member's_sign": {"agree": 3, "disagree": 0}, "on_each_pair's_order": {"agree": 3, "disagree": 0}, "mean_difference": -56.3, "mean_absolute_difference_as_percent_of_the_mean_size": 5.9, "mean_absolute_difference_in_changes_between_members_as_percent_of_their_mean_size": 6.6}, "PBEsol against r²SCAN+rVV10": {"on_each_member's_sign": {"agree": 3, "disagree": 0}, "on_each_pair's_order": {"agree": 3, "disagree": 0}, "mean_difference": -124.0, "mean_absolute_difference_as_percent_of_the_mean_size": 13.1, "mean_absolute_difference_in_changes_between_members_as_percent_of_their_mean_size": 13.6}, "LDA against r²SCAN+rVV10": {"on_each_member's_sign": {"agree": 3, "disagree": 0}, "on_each_pair's_order": {"agree": 3, "disagree": 0}, "mean_difference": -46.4, "mean_absolute_difference_as_percent_of_the_mean_size": 4.9, "mean_absolute_difference_in_changes_between_members_as_percent_of_their_mean_size": 2.8}, "one-shot HSE06 against r²SCAN+rVV10": {"on_each_member's_sign": {"agree": 3, "disagree": 0}, "on_each_pair's_order": {"agree": 3, "disagree": 0}, "mean_difference": -110.0, "mean_absolute_difference_as_percent_of_the_mean_size": 11.6, "mean_absolute_difference_in_changes_between_members_as_percent_of_their_mean_size": 15.8}, "HSE06 against r²SCAN+rVV10": {"on_each_member's_sign": {"agree": 3, "disagree": 0}, "on_each_pair's_order": {"agree": 3, "disagree": 0}, "mean_difference": -110.0, "mean_absolute_difference_as_percent_of_the_mean_size": 11.6, "mean_absolute_difference_in_changes_between_members_as_percent_of_their_mean_size": 15.6}}}, {"quantity": "the energy of the change from the bare film, against free NH3 and H2O at 0 K, in eV for each (O replaced by NH)", "methods_and_checks": ["Single points, in VASP unless another code is named, on r²SCAN+rVV10 structures that the learned potential PET-MAD searched, at 0 K with static nuclei. One-shot HSE06 is HSE06's energy and levels on r²SCAN+rVV10's orbitals, without self-consistency. It hasn't been checked against measurements. A search with twice the effort, from another seed, found a lower form, by over 0.02 J/m², in 3 of 34 films with an ending or moved ions that keep their phase. The largest gain was 0.09 J/m², or 8% of their mean surface energy. The records give the forms so found, but a film with no such start may have missed as much."], "members": [{"member": "1 × (O replaced by NH) on each face", "note": "A film that we count as having left this phase is 0.33 J/m² lower in r²SCAN+rVV10. Its faces have over 11 μC/cm² of uncancelled charge. Any faces with which it leaves its phase are passed over, so its faces needn't be those that it has at other thicknesses. The bare film that its change counts from is only metastable, 0.37 J/m² over one that has left the phase, in r²SCAN+rVV10.", "r²SCAN+rVV10": 1.105, "r²SCAN": 1.144, "PBEsol": 1.001, "LDA": 0.991, "one-shot HSE06": 1.05, "HSE06": 1.051}, {"member": "3 × (O replaced by NH) on each face", "note": "Its faces have over 11 μC/cm² of uncancelled charge. It may be partway to the tetragonal (P4₂/nmc) phase, whose crystal, turned and evenly strained, fits its middle better than its own does: the atoms are a root-mean-square 0.27 Å off, against 0.33. The bare film that its change counts from is only metastable, 0.37 J/m² over one that has left the phase, in r²SCAN+rVV10.", "r²SCAN+rVV10": 0.966, "r²SCAN": 1.0, "PBEsol": 0.904, "LDA": 0.924, "one-shot HSE06": 0.94, "HSE06": 0.94}], "agreement": {"margin": 0.03, "all methods": {"on_each_member's_sign": {"agree": 2, "disagree": 0}, "on_each_pair's_order": {"agree": 1, "disagree": 0}}, "r²SCAN against r²SCAN+rVV10": {"on_each_member's_sign": {"agree": 2, "disagree": 0}, "on_each_pair's_order": {"agree": 1, "disagree": 0}, "mean_difference": 0.0365, "mean_absolute_difference_as_percent_of_the_mean_size": 3.5, "mean_absolute_difference_in_changes_between_members_as_percent_of_their_mean_size": 3.6}, "PBEsol against r²SCAN+rVV10": {"on_each_member's_sign": {"agree": 2, "disagree": 0}, "on_each_pair's_order": {"agree": 1, "disagree": 0}, "mean_difference": -0.083, "mean_absolute_difference_as_percent_of_the_mean_size": 8.0, "mean_absolute_difference_in_changes_between_members_as_percent_of_their_mean_size": 30.2}, "LDA against r²SCAN+rVV10": {"on_each_member's_sign": {"agree": 2, "disagree": 0}, "on_each_pair's_order": {"agree": 1, "disagree": 0}, "mean_difference": -0.078, "mean_absolute_difference_as_percent_of_the_mean_size": 7.5, "mean_absolute_difference_in_changes_between_members_as_percent_of_their_mean_size": 51.8}, "one-shot HSE06 against r²SCAN+rVV10": {"on_each_member's_sign": {"agree": 2, "disagree": 0}, "on_each_pair's_order": {"agree": 1, "disagree": 0}, "mean_difference": -0.0405, "mean_absolute_difference_as_percent_of_the_mean_size": 3.9, "mean_absolute_difference_in_changes_between_members_as_percent_of_their_mean_size": 20.9}, "HSE06 against r²SCAN+rVV10": {"on_each_member's_sign": {"agree": 2, "disagree": 0}, "on_each_pair's_order": {"agree": 1, "disagree": 0}, "mean_difference": -0.04, "mean_absolute_difference_as_percent_of_the_mean_size": 3.9, "mean_absolute_difference_in_changes_between_members_as_percent_of_their_mean_size": 20.1}}}, {"quantity": "the film's energy over the compound's usual crystal, against free O2 at 0 K, in meV per cation", "methods_and_checks": ["Single points, in VASP unless another code is named, on r²SCAN+rVV10 structures that the learned potential PET-MAD searched, at 0 K with static nuclei. One-shot HSE06 is HSE06's energy and levels on r²SCAN+rVV10's orbitals, without self-consistency. It hasn't been checked against measurements. A search with twice the effort, from another seed, found a lower form, by over 0.02 J/m², in 3 of 34 films with an ending or moved ions that keep their phase. The largest gain was 0.09 J/m², or 8% of their mean surface energy. The records give the forms so found, but a film with no such start may have missed as much."], "members": [{"member": "1 × (O added as a peroxide) on each face", "note": "It has left its phase, as it was cut. The bare film that its change counts from is only metastable, 0.37 J/m² over one that has left the phase, in r²SCAN+rVV10.", "r²SCAN+rVV10": 507.4, "r²SCAN": 457.0, "PBEsol": 407.3, "LDA": 430.0, "one-shot HSE06": 443.5, "HSE06": 441.2}, {"member": "3 × (O added as a peroxide) on each face", "note": "Its faces have over 11 μC/cm² of uncancelled charge. The bare film that its change counts from is only metastable, 0.37 J/m² over one that has left the phase, in r²SCAN+rVV10.", "r²SCAN+rVV10": 737.5, "r²SCAN": 717.8, "PBEsol": 627.5, "LDA": 571.8, "one-shot HSE06": 740.1}], "agreement": {"margin": 3.0, "all methods": {"on_each_member's_sign": {"agree": 2, "disagree": 0}, "on_each_pair's_order": {"agree": 1, "disagree": 0}}, "r²SCAN against r²SCAN+rVV10": {"on_each_member's_sign": {"agree": 2, "disagree": 0}, "on_each_pair's_order": {"agree": 1, "disagree": 0}, "mean_difference": -35.1, "mean_absolute_difference_as_percent_of_the_mean_size": 5.6, "mean_absolute_difference_in_changes_between_members_as_percent_of_their_mean_size": 13.3}, "PBEsol against r²SCAN+rVV10": {"on_each_member's_sign": {"agree": 2, "disagree": 0}, "on_each_pair's_order": {"agree": 1, "disagree": 0}, "mean_difference": -105.0, "mean_absolute_difference_as_percent_of_the_mean_size": 16.9, "mean_absolute_difference_in_changes_between_members_as_percent_of_their_mean_size": 4.3}, "LDA against r²SCAN+rVV10": {"on_each_member's_sign": {"agree": 2, "disagree": 0}, "on_each_pair's_order": {"agree": 1, "disagree": 0}, "mean_difference": -122.0, "mean_absolute_difference_as_percent_of_the_mean_size": 19.5, "mean_absolute_difference_in_changes_between_members_as_percent_of_their_mean_size": 38.4}, "one-shot HSE06 against r²SCAN+rVV10": {"on_each_member's_sign": {"agree": 2, "disagree": 0}, "on_each_pair's_order": {"agree": 1, "disagree": 0}, "mean_difference": -30.6, "mean_absolute_difference_as_percent_of_the_mean_size": 5.3, "mean_absolute_difference_in_changes_between_members_as_percent_of_their_mean_size": 28.9}}}, {"quantity": "the energy of the change from the bare film, against free O2 at 0 K, in eV for each (O added as a peroxide)", "methods_and_checks": ["Single points, in VASP unless another code is named, on r²SCAN+rVV10 structures that the learned potential PET-MAD searched, at 0 K with static nuclei. One-shot HSE06 is HSE06's energy and levels on r²SCAN+rVV10's orbitals, without self-consistency. It hasn't been checked against measurements. A search with twice the effort, from another seed, found a lower form, by over 0.02 J/m², in 3 of 34 films with an ending or moved ions that keep their phase. The largest gain was 0.09 J/m², or 8% of their mean surface energy. The records give the forms so found, but a film with no such start may have missed as much."], "members": [{"member": "1 × (O added as a peroxide) on each face", "note": "It has left its phase, as it was cut. The bare film that its change counts from is only metastable, 0.37 J/m² over one that has left the phase, in r²SCAN+rVV10.", "r²SCAN+rVV10": -0.793, "r²SCAN": -0.734, "PBEsol": -0.875, "LDA": -1.136, "one-shot HSE06": -0.652, "HSE06": -0.668}, {"member": "3 × (O added as a peroxide) on each face", "note": "Its faces have over 11 μC/cm² of uncancelled charge. The bare film that its change counts from is only metastable, 0.37 J/m² over one that has left the phase, in r²SCAN+rVV10.", "r²SCAN+rVV10": 0.349, "r²SCAN": 0.45, "PBEsol": 0.296, "LDA": -0.001, "one-shot HSE06": 0.574}], "agreement": {"margin": 0.03, "all methods": {"on_each_member's_sign": {"agree": 1, "disagree": 0, "too_close_to_tell": 1}, "on_each_pair's_order": {"agree": 1, "disagree": 0}}, "r²SCAN against r²SCAN+rVV10": {"on_each_member's_sign": {"agree": 2, "disagree": 0}, "on_each_pair's_order": {"agree": 1, "disagree": 0}, "mean_difference": 0.08, "mean_absolute_difference_as_percent_of_the_mean_size": 14.0, "mean_absolute_difference_in_changes_between_members_as_percent_of_their_mean_size": 3.7}, "PBEsol against r²SCAN+rVV10": {"on_each_member's_sign": {"agree": 2, "disagree": 0}, "on_each_pair's_order": {"agree": 1, "disagree": 0}, "mean_difference": -0.0675, "mean_absolute_difference_as_percent_of_the_mean_size": 11.8, "mean_absolute_difference_in_changes_between_members_as_percent_of_their_mean_size": 2.5}, "LDA against r²SCAN+rVV10": {"on_each_member's_sign": {"agree": 1, "disagree": 0, "too_close_to_tell": 1}, "on_each_pair's_order": {"agree": 1, "disagree": 0}, "mean_difference": -0.346, "mean_absolute_difference_as_percent_of_the_mean_size": 60.7, "mean_absolute_difference_in_changes_between_members_as_percent_of_their_mean_size": 0.6}, "one-shot HSE06 against r²SCAN+rVV10": {"on_each_member's_sign": {"agree": 2, "disagree": 0}, "on_each_pair's_order": {"agree": 1, "disagree": 0}, "mean_difference": 0.183, "mean_absolute_difference_as_percent_of_the_mean_size": 32.0, "mean_absolute_difference_in_changes_between_members_as_percent_of_their_mean_size": 7.4}}}]}